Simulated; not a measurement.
{"formula": "Ta2RuPdSn2", "space_group": "I-42d", "property": "Mössbauer parameters", "of": {"nucleus": "99Ru"}, "method": {"name": "r²SCAN", "program": "dft", "known_error": "In our tests its isomer shifts missed 11 measured ones by 0.06 mm/s on average, of a range of 1.9."}, "notes": ["The parameters are for atoms at rest. Velocities are for the γ ray of 89.4 keV. The coupling is eQVzz, for the excited level's tabulated quadrupole moment Q of +231 mb (Stone, IAEA, INDC(NDS)-0833, 2021).", "The isomer shift is against Ru metal, from the density at the nucleus by a straight line that is fitted to the measured shifts of 11 sites. Four of those are complex ions, which we calculated in salts of our own choice. We haven't compared this nucleus's calculated couplings with measured ones.", "Spin–orbit coupling is left out, which can move the gradients at and beside Ta and Sn. In our tests it moved some heavy elements' by next to nothing, and Bi's in Bi₂Se₃ by over half.", "The remaining notes are on the crystal's structure and ground state.", "In an intermetallic compound, boride, carbide or silicide of a transition metal, the gap in r²SCAN can be too wide as well as too narrow."], "values": {"sites": {"Ru": {"isomer_shift_mm_per_s": -0.02, "quadrupole_coupling_mm_per_s": 0.09, "Vzz_1e21_V_per_m2": 1.15, "asymmetry": 0, "Vzz_axis": "along c"}}}, "structure": {"cell": {"a": 6.193, "c": 12.35}, "sites": [["Ta", "8d", 0.239, 0.25, 0.125], ["Ru", "4a", 0, 0, 0], ["Pd", "4b", 0, 0, 0.5], ["Sn", "8d", 0.7486, 0.25, 0.125]], "relaxed_in": "r²SCAN", "starting_structure": "a calculated one from the Open Quantum Materials Database"}, "ground_state": {"method": "r²SCAN", "program": "dft", "energy_above_hull_meV_per_atom": 50, "magnetic_order": "none"}, "notes_on_the_results": {"notes": ["By Löwdin's projections, Ru's d orbitals hold 7.45 electrons, and dxy + dx²−y² − (dxz + dyz)/2 − dz² is +0.03, with z along the axis of Vzz. These counts move charge from anions to cations, so they compare only between sites with like neighbours, and to about 0.03 electron. A positive imbalance makes Vzz more positive, but uneven p orbitals, which aren't counted, often outweigh it."]}, "run_times": {"this_property": ["r²SCAN single point with electric field gradients (12 atoms, 144 k-points): 20 s on 4 vCPUs (AMD EPYC).", "r²SCAN single point (12 atoms, 144 k-points): 26 s on 4 vCPUs (AMD EPYC).", "Together these used 3.1 vCPU-minutes."]}}